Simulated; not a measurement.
{"formula": "Y3BeCrS7", "space_group": "P6_3", "property": "effective masses", "method": {"name": "r²SCAN without spin–orbit coupling or phonons, as the bare bands' conductivity masses, averaged over each edge's carriers at 300 K", "program": "The DFT code and BoltzTraP2 26.3.1", "known_error": "We have no test on magnets or on bands as narrow as its electrons', whose masses depend strongly on the functional, and whose real carriers often hop as small polarons."}, "notes": ["A carrier's mass is the harmonic mean over directions.", "The distance to the next band is the least at one k-point, among the states within 0.1 eV of the edge.", "The moments are held in their order, which a real crystal may have lost at 300 K. Another order, even of nearly the same energy, can halve or double a heavy mass.", "Coordinates of k are in the reciprocal axes of the conventional cell.", "The remaining notes are on the crystal's structure and ground state.", "r²SCAN can choose the wrong magnetic order, or give one to a crystal that really has none."], "caution": "The crystal's structure or ground state is in some doubt; see the notes after the results.", "values": {"electron_mass_mₑ": 3.2, "electron_masses_by_direction_mₑ": {"in the ab plane": 9.7, "along c": 1.4}, "electron_density_of_states_mass_mₑ": 5.0, "effective_density_of_conduction_states_at_300_K_per_cm3": 2.8e+20, "conduction_bottom_at": "near k = (0, 0, 0.05)", "distance_to_the_next_conduction_band_of_its_spin_eV": 0.0, "hole_mass_mₑ": 1.0, "hole_masses_by_direction_mₑ": {"in the ab plane": 1.3, "along c": 0.73}, "hole_density_of_states_mass_mₑ": 1.3, "effective_density_of_valence_states_at_300_K_per_cm3": 3.6e+19, "valence_top_at": "Γ", "distance_to_the_next_valence_band_of_its_spin_eV": 0.01}, "structure": {"cell": {"a": 9.592, "c": 6.021}, "sites": [["Y", "6c", 0.1534, 0.3952, 0], ["Be", "2b", "1/3", "2/3", 0.4135], ["Cr", "2a", 0, 0, 0.3311], ["S", "2b", "1/3", "2/3", 0.7634], ["S", "6c", 0.0957, 0.2266, 0.5875], ["S", "6c", 0.1017, 0.5806, 0.279]], "relaxed_in": "r²SCAN", "starting_structure": "a calculated one from the Materials Project"}, "ground_state": {"method": "r²SCAN", "program": "dft", "energy_above_hull_meV_per_atom": 48, "magnetic_order": "antiferromagnetic"}, "notes_on_the_results": {"notes": ["The remaining notes are on the crystal's structure and ground state.", "Without a U, the gap in r²SCAN of a compound with moments on an open d shell can be several times too narrow."]}, "run_times": {"this_property": ["r²SCAN single point with band energies, 7 runs (24 atoms, 96 k-points, spin-polarised): from 28 s (bands at 1 k-point) to 2.7 min (bands at 320 k-points) on 16 vCPUs (AMD EPYC), summing to 11 min.", "BoltzTraP2, band interpolation and Boltzmann transport (24 atoms, 12 bands, 465 irreducible k-points): 23 s on 4 vCPUs (AMD EPYC).", "Together these used 2.9 vCPU-hours."]}}